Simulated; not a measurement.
{"material": "amorphous SiO₂/largely crystalline HfO₂ with an oxide layer of 75% Rb and 25% Y", "family": "dipole layers between amorphous silica and largely crystalline hafnia", "design": {"dopant": "Rb", "codopant": "Y", "share": 25}, "added_cations_1e14_per_cm2": {"Rb": 5.44, "Y": 1.81}, "method": "Learned potentials made this structure. NEP89 quenched the two films, and PET-MAD relaxed them, and then, with every mass set to 25 u, melted the middle of the stack at 5000 K, held it at 3200 K for 4.5 ps, cooled it to 1400 K in 9 ps and then to 100 K, and relaxed it. r²SCAN at 500 eV (PAW, Γ point, dipole correction) then relaxed it for up to 12 steps, towards 0.12 eV/Å. Atoms tagged 0 stayed where the potentials put them, and those tagged 2 moved as one body. The undoped stacks' and crystalline oxides' values were calculated beforehand in the DFT code, with the same PAW files. A threshold shift is the vacuum step of a blank, which is the same stack with a layer of HfO₂, less this stack's.", "check_against_measurements": "This method missed its check: for six elements, differences between mean shifts were 0.32 V off, where 0.25 was allowed and predicting no change gives 0.44. That supports a large change's direction, and not its size. The other quantities are unchecked. No measured shift was compared for Rb. Measured with Y alone, in other stacks: −0.14 V for 0.1 nm of its oxide, and −0.22 V for 0.7 nm (Zheng et al., IEEE Transactions on Electron Devices, 2022).", "limits": "There is no silicon channel, gate metal or fixed charge, and the layer was put at the interface by hand. The potentials have no explicit long-range electrostatics. PET-MAD's energies favour large dipoles more than r²SCAN's do, so it probably exaggerates differences between layers. The slab's free faces can set its gap. The melt's height is fixed by an assumed volume for each oxide, which the added thickness mostly repeats.", "note": "This is one small glass. Its step scatters from glass to glass by 0.6 to 1.2 V, depending on the layer, so only the mean of many is a prediction. A state's shares are as the DFT code divides it among the atoms, and another division would give other shares.", "zero_of_the_shifts": "The blank only adds HfO₂ to HfO₂, which should shift nothing, yet its vacuum step lies 0.26 ± 0.05 V from that of the stack with no layer, for an unknown cause. So the zero of these shifts is unsure by about that much, and those from the blank were mostly more negative than the measured ones.", "threshold_shift_of_all_cells_V": {"mean": -1.668, "standard_error": 0.107, "cells": 122, "mean_from_the_stack_with_no_layer": -1.406}, "r2SCAN": {"vacuum_step_hafnia_less_silica_eV": 2.041, "slab_gap_eV": 2.082, "highest_filled_state_shares": {"O": 0.96, "Si": 0.0, "Hf": 0.04, "Rb": 0.0, "Y": 0.0}, "lowest_empty_state_shares": {"O": 0.57, "Si": 0.39, "Hf": 0.0, "Rb": 0.03, "Y": 0.0}, "threshold_shift_V": -3.307, "largest_force_left_eV_per_angstrom": 0.118, "dopants": {"Rb": {"effective_coordination_number": 5.75, "oxygen_bond_angstrom": 2.882, "share_of_its_oxygens_on_Si": 0.76, "share_of_its_oxygens_on_Hf": 0.36}, "Y": {"effective_coordination_number": 4.7, "oxygen_bond_angstrom": 2.215, "share_of_its_oxygens_on_Si": 0.33, "share_of_its_oxygens_on_Hf": 0.67}}, "Si_O_Si_bridges": 43, "oxygens_on_one_Si": 10, "O_O_bonds": 0}, "structure_from_the_learned_potentials": {"cell_angstrom": [10.5, 10.5, 29.0], "elements": "O O Si O O O O O O Si Si O Si Si Si O O O Si O O O Si O O O Si Si O O Si O O O Si O Si O O Si O O O O O Si O Si O Si Si O O Si Si Si O O O O O Si O O O O Si Si O O O O Hf O O Hf Hf O O Hf O O O Hf O O O O O O O O O Hf O O O Hf Hf O O Hf O Hf O O Hf O Hf O Hf O O O Hf O Hf Hf O O O O O Hf Hf O Hf Hf Hf Hf O O O O O O Hf O O O O Hf O O Rb O O Rb Rb Y O Y O O Rb Rb Rb O", "tags": "01111011100000101111101111100001011011100010001001100011011011101101010121122121111122211211222211222111122221212111122222112112111111221122222211111111111111", "positions_angstrom": [[4.499, 5.243, 7.926], [1.859, 2.9, 9.77], [5.053, 2.147, 10.782], [4.879, 7.076, 13.79], [6.94, 0.194, 12.98], [5.368, 9.921, 7.755], [5.957, 2.475, 12.081], [1.797, 9.942, 11.437], [2.634, 7.118, 12.484], [0.792, 3.009, 8.576], [7.914, 2.068, 6.302], [8.447, 5.785, 8.435], [2.76, 0.124, 5.561], [0.438, 2.083, 5.791], [7.912, 5.633, 10.005], [2.792, 8.955, 5.148], [3.887, 1.094, 11.13], [8.457, 6.764, 11.046], [3.838, 8.067, 13.156], [8.296, 4.241, 10.718], [4.313, 9.025, 11.85], [0.823, 3.657, 5.407], [7.554, 9.592, 14.048], [6.013, 1.244, 9.728], [10.118, 9.516, 9.834], [8.421, 1.828, 11.595], [1.651, 3.577, 11.31], [3.788, 9.513, 7.949], [1.086, 4.467, 7.857], [6.609, 2.054, 5.297], [2.963, 7.455, 5.979], [7.878, 8.311, 13.048], [4.731, 3.863, 5.671], [7.608, 2.533, 14.152], [4.794, 5.111, 9.539], [4.02, 1.155, 5.143], [2.34, 6.508, 11.011], [3.33, 9.228, 14.21], [9.377, 6.21, 13.577], [8.201, 5.135, 6.978], [9.337, 1.757, 5.549], [6.716, 5.608, 6.409], [0.119, 3.109, 11.755], [8.079, 3.522, 7.006], [2.84, 0.066, 7.181], [6.01, 0.874, 8.171], [4.731, 3.557, 10.033], [5.057, 2.26, 5.829], [9.622, 5.495, 6.208], [9.305, 2.963, 10.841], [7.263, 1.761, 12.781], [3.342, 8.028, 7.456], [1.396, 0.926, 5.101], [5.08, 5.308, 6.396], [3.37, 10.061, 11.04], [9.572, 6.142, 15.28], [7.493, 1.018, 7.492], [2.707, 3.209, 12.382], [1.42, 5.188, 11.06], [1.676, 6.366, 5.996], [3.744, 6.067, 10.282], [9.086, 7.365, 12.5], [9.821, 2.799, 9.291], [4.261, 6.503, 5.598], [3.504, 9.63, 9.488], [6.455, 9.22, 15.192], [0.707, 5.04, 6.345], [0.643, 8.884, 10.832], [0.707, 1.94, 7.373], [1.532, 7.643, 10.172], [5.08, 1.998, 7.442], [10.378, 8.254, 12.154], [9.05, 4.683, 22.36], [8.83, 9.668, 20.35], [8.796, 7.407, 15.895], [3.799, 2.096, 23.465], [7.299, 2.097, 23.467], [9.786, 2.365, 16.754], [5.548, 6.045, 23.84], [4.565, 9.698, 15.744], [2.071, 9.936, 20.195], [5.463, 4.828, 20.22], [1.818, 7.284, 19.389], [0.296, 9.155, 19.449], [0.295, 8.82, 22.084], [9.051, 3.241, 23.889], [3.798, 8.819, 22.081], [4.847, 1.172, 15.376], [6.627, 3.677, 17.397], [3.802, 6.097, 21.882], [5.603, 0.031, 20.123], [8.701, 4.77, 15.633], [7.293, 8.818, 22.082], [9.043, 9.932, 22.367], [7.296, 6.099, 21.882], [9.044, 0.797, 23.839], [9.666, 7.408, 19.6], [0.33, 5.752, 19.798], [5.546, 9.935, 22.37], [7.303, 3.569, 22.073], [2.048, 3.238, 23.883], [10.266, 2.276, 18.656], [8.309, 2.403, 19.424], [7.199, 4.305, 19.355], [9.088, 4.739, 20.257], [0.299, 6.099, 21.88], [5.551, 4.685, 22.358], [5.547, 0.8, 23.846], [0.295, 7.342, 23.47], [1.757, 1.926, 19.05], [3.797, 7.343, 23.47], [5.442, 7.62, 19.892], [9.043, 8.487, 23.894], [0.632, 4.278, 18.383], [8.07, 2.956, 16.096], [3.807, 8.211, 16.783], [7.467, 7.73, 19.807], [0.297, 2.096, 23.464], [2.046, 6.043, 23.836], [3.801, 3.567, 22.072], [2.047, 0.796, 23.837], [0.295, 0.848, 21.88], [0.634, 6.13, 15.687], [7.468, 0.476, 19.329], [7.293, 7.343, 23.471], [2.228, 4.866, 20.305], [5.04, 2.038, 17.104], [2.046, 9.93, 22.365], [3.887, 6.441, 19.831], [2.709, 3.69, 18.511], [3.478, 5.614, 18.07], [7.044, 1.137, 17.4], [4.155, 0.264, 17.704], [7.455, 6.107, 18.698], [3.804, 0.848, 21.882], [2.046, 8.486, 23.893], [3.667, 0.652, 19.618], [7.428, 9.072, 18.351], [7.294, 0.849, 21.883], [0.299, 3.568, 22.07], [5.544, 8.49, 23.899], [2.05, 4.682, 22.358], [9.047, 6.045, 23.838], [5.549, 3.243, 23.885], [6.046, 6.511, 16.409], [6.286, 5.706, 9.9], [8.87, 10.201, 14.732], [1.212, 0.984, 13.855], [7.325, 9.353, 10.492], [1.986, 7.245, 17.092], [4.331, 2.499, 19.131], [8.948, 9.367, 16.726], [9.829, 0.319, 18.51], [3.445, 3.224, 16.746], [6.544, 5.159, 13.117], [10.306, 9.246, 7.352], [2.881, 4.815, 14.495], [0.5, 8.803, 17.504]]}, "structure_after_r2SCAN": {"cell_angstrom": [10.5, 10.5, 29.0], "elements": "O O Si O O O O O O Si Si O Si Si Si O O O Si O O O Si O O O Si Si O O Si O O O Si O Si O O Si O O O O O Si O Si O Si Si O O Si Si Si O O O O O Si O O O O Si Si O O O O Hf O O Hf Hf O O Hf O O O Hf O O O O O O O O O Hf O O O Hf Hf O O Hf O Hf O O Hf O Hf O Hf O O O Hf O Hf Hf O O O O O Hf Hf O Hf Hf Hf Hf O O O O O O Hf O O O O Hf O O Rb O O Rb Rb Y O Y O O Rb Rb Rb O", "tags": "01111011100000101111101111100001011011100010001001100011011011101101010121122121111122211211222211222111122221212111122222112112111111221122222211111111111111", "positions_angstrom": [[4.499, 5.243, 7.926], [1.866, 2.881, 9.751], [5.05, 2.132, 10.784], [4.968, 6.982, 13.597], [6.962, 0.1, 12.824], [5.368, 9.921, 7.755], [5.994, 2.45, 12.047], [1.842, 9.924, 11.475], [2.65, 7.099, 12.427], [0.792, 3.009, 8.576], [7.914, 2.068, 6.302], [8.447, 5.785, 8.435], [2.76, 0.124, 5.561], [0.438, 2.083, 5.791], [7.916, 5.597, 9.991], [2.792, 8.955, 5.148], [3.899, 1.077, 11.159], [8.523, 6.745, 10.938], [3.916, 8.002, 13.046], [8.288, 4.204, 10.698], [4.367, 8.962, 11.737], [0.823, 3.657, 5.407], [7.626, 9.515, 13.887], [6.001, 1.221, 9.723], [10.213, 9.569, 9.813], [8.433, 1.756, 11.477], [1.646, 3.587, 11.276], [3.788, 9.513, 7.949], [1.086, 4.467, 7.857], [6.609, 2.054, 5.297], [2.963, 7.455, 5.979], [7.916, 8.221, 12.904], [4.731, 3.863, 5.671], [7.696, 2.424, 14.027], [4.8, 5.087, 9.537], [4.02, 1.155, 5.143], [2.341, 6.501, 10.962], [3.418, 9.14, 14.11], [9.457, 6.075, 13.396], [8.201, 5.135, 6.978], [9.337, 1.757, 5.549], [6.716, 5.608, 6.409], [0.123, 3.113, 11.724], [8.079, 3.522, 7.006], [2.84, 0.066, 7.181], [6.01, 0.874, 8.171], [4.733, 3.529, 10.005], [5.057, 2.26, 5.829], [9.622, 5.495, 6.208], [9.313, 2.935, 10.814], [7.297, 1.669, 12.682], [3.342, 8.028, 7.456], [1.396, 0.926, 5.101], [5.08, 5.308, 6.396], [3.397, 10.043, 11.041], [9.679, 5.978, 15.102], [7.493, 1.018, 7.492], [2.758, 3.25, 12.301], [1.404, 5.19, 10.981], [1.676, 6.366, 5.996], [3.746, 6.048, 10.251], [9.147, 7.294, 12.408], [9.82, 2.807, 9.261], [4.261, 6.503, 5.598], [3.468, 9.678, 9.467], [6.577, 9.107, 15.044], [0.707, 5.04, 6.345], [0.701, 8.896, 10.828], [0.707, 1.94, 7.373], [1.569, 7.659, 10.115], [5.08, 1.998, 7.442], [10.427, 8.205, 12.092], [9.167, 4.564, 22.032], [8.937, 9.531, 20.035], [8.924, 7.274, 15.675], [3.915, 1.977, 23.138], [7.415, 1.978, 23.14], [9.976, 2.206, 16.494], [5.664, 5.926, 23.513], [4.705, 9.601, 15.619], [2.205, 9.823, 19.878], [5.558, 4.728, 19.896], [1.93, 7.175, 19.096], [0.437, 9.022, 19.166], [0.411, 8.701, 21.756], [9.168, 3.122, 23.562], [3.915, 8.7, 21.754], [4.946, 1.066, 15.091], [6.703, 3.58, 17.138], [3.919, 5.978, 21.554], [5.728, -0.058, 19.794], [8.822, 4.616, 15.459], [7.409, 8.699, 21.755], [9.16, 9.813, 22.04], [7.413, 5.98, 21.554], [9.16, 0.678, 23.512], [9.787, 7.288, 19.253], [0.432, 5.63, 19.481], [5.663, 9.816, 22.043], [7.419, 3.45, 21.746], [2.164, 3.119, 23.556], [10.415, 2.135, 18.406], [8.429, 2.293, 19.081], [7.306, 4.203, 19.076], [9.216, 4.611, 19.94], [0.415, 5.98, 21.553], [5.668, 4.566, 22.031], [5.664, 0.681, 23.519], [0.412, 7.223, 23.143], [1.9, 1.792, 18.774], [3.913, 7.224, 23.142], [5.566, 7.514, 19.596], [9.159, 8.368, 23.567], [0.745, 4.13, 18.087], [8.209, 2.755, 15.95], [3.983, 8.07, 16.615], [7.587, 7.632, 19.532], [0.413, 1.977, 23.136], [2.163, 5.924, 23.509], [3.917, 3.448, 21.744], [2.163, 0.678, 23.51], [0.411, 0.729, 21.553], [0.75, 5.98, 15.459], [7.591, 0.356, 19.032], [7.41, 7.224, 23.144], [2.347, 4.746, 19.975], [5.143, 1.974, 16.81], [2.163, 9.811, 22.038], [4.017, 6.334, 19.518], [2.81, 3.592, 18.208], [3.586, 5.492, 17.75], [7.188, 1.058, 17.063], [4.285, 0.177, 17.42], [7.579, 5.998, 18.438], [3.921, 0.729, 21.555], [2.163, 8.367, 23.565], [3.771, 0.584, 19.347], [7.534, 8.97, 18.05], [7.41, 0.73, 21.556], [0.415, 3.449, 21.742], [5.66, 8.371, 23.572], [2.167, 4.563, 22.031], [9.164, 5.926, 23.511], [5.666, 3.124, 23.557], [6.189, 6.429, 16.221], [6.293, 5.667, 9.879], [8.958, 10.133, 14.512], [1.792, 1.194, 14.151], [7.498, 9.372, 10.389], [2.121, 7.142, 16.819], [4.445, 2.42, 18.808], [9.104, 9.245, 16.483], [9.953, 0.192, 18.237], [3.504, 3.08, 16.421], [6.706, 5.066, 13.166], [10.437, 9.128, 7.382], [3.07, 4.851, 14.369], [0.668, 8.709, 17.216]]}, "run_times": ["melt and quench of 2 cells with the learned potential PET-MAD, 64 runs (158 atoms): 3,027 to 5,849 s each on 4 vCPUs (AMD EPYC).", "r²SCAN relaxation, 123 runs (158 atoms): 144 to 1,060 s each on 16 vCPUs (AMD EPYC, Intel Xeon).", "HSE06 single point, 4 runs (158 atoms): 428 to 952 s each on 16 vCPUs (AMD EPYC, Intel Xeon)."]}